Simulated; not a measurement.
{"formula": "Ta2O5", "space_group": "C2/c", "property": "a dopant's or impurity's charge states, levels and formation energy", "of": {"defect": "Br on O's site", "site": ["O", "4e", 0, 0.1033, 0.25]}, "series": ["Guests on O's site in Ta2O5 (C2/c)", "Br on O's site in different crystals"], "results": {"r²SCAN": {"method": {"name": "r²SCAN supercell at one k-point, searched from several starting structures in PBEsol, corrected for its size, and set against HSE06's band edges, with the energies of the states that are stable or nearly so from a larger supercell of 168 atoms", "program": "VASP 6.6.1 for the supercells and the alignment of the band edges, and our DFT code for the host's permittivities, gap in HSE06 and competing phases, with our own scripts for the search, the relaxations and the size correction", "known_error": "As it's run here, 16 levels of single donors were 0.12 eV from measured ones on average, or 39% of their mean depth. It gave no value for 4 more, which may be the harder ones. The tests of the method as it's run here weren't blind: the calculation, and our rules for which values count, were refined after results on those cases had been seen, though nothing was fitted to them. With earlier builds and no larger supercell, a blind test missed our pass mark on 20 donors, whose depths were 0.15 eV from measured ones on average (75% of the mean depth). Formation energies were checked only for 8 interstitial 3d metals in Si, and were 0.43 eV (16%) from measured ones on average, and mostly too low.", "formation_energies": "They are VASP's, all lowered by 0.15 eV, which is our DFT code's difference from it on single points at a charge of +1, each with its own elements. That is because VASP's PAW files here are lighter. At a charge of +7 the shifted energy still lies about 0.18 eV above our DFT code's."}, "values": {"host_band_gap_in_HSE06_eV": 4.74, "stable_charges": [7, 1, 0], "further_charges_may_be_stable": true, "transition_levels": [{"charges": "+7/+1", "above_valence_band_eV": 1.01, "below_conduction_band_eV": 3.73}, {"charges": "+1/0", "above_valence_band_eV": null, "below_conduction_band_eV": null}], "formation_energy_with_fermi_level_at_valence_band_top_eV": {"+7": -7.93, "+6": -6.26, "+5": -5.16, "+3": -3.68, "+2": -2.69, "+1": -1.84, "0": null}, "formation_energy_with_fermi_level_in_mid_gap_eV": 0.53, "growth_for_these_energies": {"favours_the_defect": "most", "chemical_potentials_from_elements_at_0_K_eV": {"Br": -1.44, "O": -4.29}, "in_equilibrium_with": ["solid Ta₂Br₅ from the Materials Project"]}, "unpaired_electrons": {"+7": 0, "+1": 0, "0": 1}, "capture_of_a_carrier": {"charge_before": 2, "captures": "electron", "zero_phonon_line_eV": 3.9, "relaxation_energy_eV": 0.83, "mean_phonon_energy_meV": 54, "huang_rhys_factor": 15.5, "classical_barrier_to_nonradiative_capture_eV": 2.82, "emission_peak_if_radiative_eV": 3.07, "emission_width_at_300_K_eV": 0.56}}, "bader_charges": {"method": "Bader's partition of r²SCAN's density in our DFT code, on VASP's structures and spins, in units of e. They are usually much smaller than formal charges.", "by_the_cell's_charge": {"+7": {"guest": 2.0, "atom_that_it_replaces": -1.18, "nearest_neighbours": [{"element": "O", "count": 4, "mean_charge": -1.03, "in_the_perfect_crystal": -1.16}]}, "+1": {"guest": -0.51, "atom_that_it_replaces": -1.18, "nearest_neighbours": [{"element": "Ta", "count": 2, "mean_charge": 2.95, "in_the_perfect_crystal": 3.05}, {"element": "O", "count": 8, "mean_charge": -1.23, "in_the_perfect_crystal": -1.24}]}}}, "second_code": {"method": "Our DFT code repeated the stable states in r²SCAN as single points on VASP's structures and spins, with its own PAW files and its own energies of the elements. It then searched each for a lower electronic state, with the spin free and the atoms held. The structures, the band edges, any change in a larger supercell and any hydrogen-like estimate are taken from the first calculation, so those aren't checked. For a localised carrier only the closed shell at its structure was repeated, since its energy is taken from that.", "levels_above_valence_band": {"(+7/+1)": {"VASP_eV": 1.01, "dft_eV": 1.04, "difference_as_percent_of_the_gap": 0.6}}, "formation_energy_from_the_elements_in_mid_gap": {"VASP_eV": 3.52, "dft_eV": 3.37, "difference_as_percent": -4.2}, "search_by_charge": {"+7": "It found no state more than 0.05 eV lower.", "+1": "It found no state more than 0.05 eV lower."}}}, "HSE06": {"method": {"name": "HSE06 supercell at one k-point, with the atoms relaxed from where r²SCAN left them after a search in PBEsol, and corrected for its size, with r²SCAN's changes of energy in a larger supercell of 168 atoms", "program": "Our DFT code, after the semilocal runs in VASP 6.6.1, with our own scripts for the search, the relaxations and the size correction", "known_error": "As it's run here, 19 levels of single donors were 0.10 eV from measured ones on average, or 32% of their mean depth. It gave no value for 1 more, which may be the harder ones. The tests of the method as it's run here weren't blind: the calculation, and our rules for which values count, were refined after results on those cases had been seen, though nothing was fitted to them. With an earlier build of VASP, no larger supercell and the atoms held, a blind test missed our pass mark on 20 donors, whose depths were 0.13 eV from measured ones on average (59% of the mean depth)."}, "values": {"host_band_gap_eV": 4.75, "stable_charges": [7, 1, 0], "further_charges_may_be_stable": true, "transition_levels": [{"charges": "+7/+1", "above_valence_band_eV": 1.12, "below_conduction_band_eV": 3.63}, {"charges": "+1/0", "above_valence_band_eV": 4.54, "below_conduction_band_eV": 0.21}]}}, "DD-RSH-CAM": {"method": {"name": "DD-RSH-CAM supercell at one k-point, with the atoms relaxed from where r²SCAN left them after a search in PBEsol, and corrected for its size, with r²SCAN's changes of energy in a larger supercell of 168 atoms", "program": "Our DFT code, after the semilocal runs in VASP 6.6.1, with our own scripts for the search, the relaxations and the size correction", "known_error": "As it's run here, 20 levels of single donors were 0.15 eV from measured ones on average, or 50% of their mean depth, and mostly too deep. The tests of the method as it's run here weren't blind: the calculation, and our rules for which values count, were refined after results on those cases had been seen, though nothing was fitted to them. With an earlier build of VASP, no larger supercell and the atoms held, a blind test missed our pass mark on 17 donors, whose depths were 0.19 eV from measured ones on average (79% of the mean depth)."}, "values": {"host_band_gap_eV": 5.64, "stable_charges": [7, 1, 0], "further_charges_may_be_stable": true, "transition_levels": [{"charges": "+7/+1", "above_valence_band_eV": 1.75, "below_conduction_band_eV": 3.89}, {"charges": "+1/0", "above_valence_band_eV": 5.13, "below_conduction_band_eV": 0.51}]}}}, "formation_energy_from_the_elements_in_mid_gap": {"about": "The guest comes from its element at 0 K, and any atom that it replaces returns to its own, so no compound limits their chemical potentials. The Fermi level is in the middle of HSE06's gap, and each method has its own lowest charge there. The elements have r²SCAN's structures and magnetic orders in each method, but for weak moments and moves worth under 0.05 eV, and any change that r²SCAN found in a larger supercell is added in each. Unless it's noted otherwise, the r²SCAN and rev-vdW-DF2 values are VASP's, shifted by our DFT code's difference from it on single points in r²SCAN. The HSE06 value comes from the same code and supercells as its levels, with no dispersion forces. The rev-vdW-DF2 value comes from single points in VASP on r²SCAN's structures and spins, at each charge within 0.5 eV of the lowest in r²SCAN. HSE06's and rev-vdW-DF2's formation energies haven't been checked against measurements.", "r²SCAN": {"program": "VASP, shifted towards our DFT code", "charge": 1, "energy_eV": 3.37}, "HSE06": {"program": "our DFT code", "charge": 1, "energy_eV": 3.2, "by_charge_with_fermi_level_at_valence_band_top_eV": {"+7": -5.87, "+1": 0.83, "0": 5.37}}, "rev-vdW-DF2": {"program": "VASP, shifted towards our DFT code", "charge": 1, "energy_eV": 3.42}, "agreement": {"on_the_sign": "they agree", "spread_eV": 0.22, "spread_as_percent_of_the_mean_size": 7}}, "explaining_quantities": {"about": "These are for the first supercell, and the charges that came out stable, except those whose energy is only an estimate. Each functional relaxes from the last one's structure, and stops once it's predicted to gain under 8 meV more (16 in r²SCAN, after its first step), so distances may be a few hundredths of an Å off its own minimum, or still the last one's. One k-point can split bonds that should be equal, by as much as 6% for a soft centre in a narrow gap, and so a splitting of that size doesn't show a real distortion. A guest's move off its site may be false too. Orbitals are Kohn–Sham ones at the supercell's one k-point, which misses the band edges, and count from that functional's own valence-band top with no correction for the cell's charge, so they aren't transition levels. The nearest atoms needn't all be bonded.", "host_band_edges_on_r²SCAN's_structure_with_the_mean_potentials_aligned": {"r²SCAN": {"valence_band_top_eV": 0.0, "conduction_band_bottom_eV": 3.63}, "HSE06": {"valence_band_top_eV": -0.72, "conduction_band_bottom_eV": 4.02}}, "host_static_permittivity_in_r²SCAN_principal_values": [20.1, 29.1, 47.3], "r²SCAN": {"moments_and_shares": "within VASP's atomic spheres", "nearest_atoms_of_the_replaced_atom_Å": {"Ta": [1.91, 1.91]}, "by_charge": {"+7": {"nearest_atoms_Å": {"O": [1.85, 1.85, 2.09, 2.18]}, "guest_off_its_site_Å": 2.1, "largest_move_of_a_host_atom_Å": 2.68, "the_cell's_moment_μB": 0, "highest_filled_orbital": {"eV": -0.09, "percent_on_the_guest": 6}, "lowest_empty_orbital": {"eV": 3.18, "percent_on_the_guest": 35}}, "+1": {"nearest_atoms_Å": {"Ta": [2.51, 2.52], "O": [2.76, 2.78, 2.9, 2.91, 2.94, 2.95, 3.04, 3.06]}, "guest_off_its_site_Å": 0.58, "largest_move_of_a_host_atom_Å": 0.32, "the_cell's_moment_μB": 0, "highest_filled_orbital": {"eV": 0.14, "percent_on_the_guest": 41}, "lowest_empty_orbital": {"eV": 3.69, "percent_on_the_guest": 0}}, "0": {"is_settled": false, "nearest_atoms_Å": {"Ta": [2.49, 2.53], "O": [2.73, 2.75, 2.89, 2.9, 2.94, 2.99, 3.04, 3.05]}, "guest_off_its_site_Å": 0.65, "largest_move_of_a_host_atom_Å": 0.3, "percent_of_the_trapped_carrier_on_the_guest": 2}}}, "HSE06": {"moments_and_shares": "Hirshfeld's and Voronoi's, in our DFT code", "nearest_atoms_of_the_replaced_atom_Å": {"Ta": [1.91, 1.91]}, "by_charge": {"+7": {"nearest_atoms_Å": {"O": [1.72, 1.74]}, "guest_off_its_site_Å": 2.2, "largest_move_of_a_host_atom_Å": 2.61, "the_cell's_moment_μB": 0, "highest_filled_orbital": {"eV": -0.06, "percent_on_the_guest": 5}, "lowest_empty_orbital": {"eV": 4.75, "percent_on_the_guest": 19}}, "+1": {"nearest_atoms_Å": {"Ta": [2.52, 2.53], "O": [2.76, 2.79, 2.9, 2.91, 2.95, 2.95, 3.04, 3.06]}, "guest_off_its_site_Å": 0.62, "largest_move_of_a_host_atom_Å": 0.33, "the_cell's_moment_μB": 0, "highest_filled_orbital": {"eV": 0.3, "percent_on_the_guest": 48}, "lowest_empty_orbital": {"eV": 4.82, "percent_on_the_guest": 1}}, "0": {"nearest_atoms_Å": {"Ta": [2.49, 2.52], "O": [2.74, 2.78, 2.89, 2.91, 2.93, 3.01, 3.03, 3.06]}, "guest_off_its_site_Å": 0.67, "largest_move_of_a_host_atom_Å": 0.3, "the_cell's_moment_μB": 1, "moment_on_the_guest_μB": 0.04, "highest_filled_orbital": {"eV": 4.09, "percent_on_the_guest": 4}, "lowest_empty_orbital": {"eV": 4.82, "percent_on_the_guest": 1}}}}, "DD-RSH-CAM": {"moments_and_shares": "Hirshfeld's and Voronoi's, in our DFT code", "nearest_atoms_of_the_replaced_atom_Å": {"Ta": [1.9, 1.9]}, "by_charge": {"+7": {"nearest_atoms_Å": {"O": [1.69, 1.69]}, "guest_off_its_site_Å": 2.25, "largest_move_of_a_host_atom_Å": 2.65, "the_cell's_moment_μB": 0, "highest_filled_orbital": {"eV": 0.0, "percent_on_the_guest": 8}, "lowest_empty_orbital": {"eV": 5.78, "percent_on_the_guest": 6}}, "+1": {"nearest_atoms_Å": {"Ta": [2.53, 2.54], "O": [2.78, 2.81, 2.91, 2.91, 2.96, 2.96, 3.04, 3.06]}, "guest_off_its_site_Å": 0.65, "largest_move_of_a_host_atom_Å": 0.34, "the_cell's_moment_μB": 0, "highest_filled_orbital": {"eV": 0.43, "percent_on_the_guest": 52}, "lowest_empty_orbital": {"eV": 5.71, "percent_on_the_guest": 1}}, "0": {"nearest_atoms_Å": {"Ta": [2.49, 2.52], "O": [2.76, 2.8, 2.89, 2.91, 2.94, 3.02, 3.03, 3.07]}, "guest_off_its_site_Å": 0.7, "largest_move_of_a_host_atom_Å": 0.3, "the_cell's_moment_μB": 1, "moment_on_the_guest_μB": 0.04, "highest_filled_orbital": {"eV": 4.23, "percent_on_the_guest": 5}, "lowest_empty_orbital": {"eV": 5.71, "percent_on_the_guest": 1}}}}}, "structure": {"host": {"relaxed_in": "r²SCAN", "relaxed_by": "our DFT code", "cell": {"a": 12.823, "b": 4.867, "c": 5.535, "beta": 103.8}, "sites": [["Ta", "8f", 0.1403, 0.2463, 0.2657], ["O", "4e", 0, 0.1033, 0.25], ["O", "8f", 0.1103, 0.4453, 0.9752], ["O", "8f", 0.2049, 0.0705, 0.6276]], "starting_structure": "a calculated one from the Open Quantum Materials Database"}, "defect_in_r²SCAN": {"supercell_vectors_Å": [[6.411, -7.301, 0.028], [-7.755, -2.434, 5.341], [-5.068, -7.301, -5.397]], "the_16_nearest_atoms_from_the_guest_by_charge_Å": {"+7": [["O", 0.96, -1.28, -0.75], ["O", -1.63, -0.66, -0.57], ["O", 0.32, -0.74, 1.66], ["O", 0.01, 0.76, -1.95], ["O", 1.92, 1.03, -0.05], ["O", -0.73, 2.03, 0.69], ["Ta", 1.95, 0.33, -2.17], ["Ta", 1.15, -2.63, 0.82], ["O", -0.69, -2.98, 0.59], ["Ta", -1.81, 0.09, -2.61], ["Ta", 1.13, 2.87, 0.76], ["O", -2.47, -1.25, 2.0], ["O", 1.39, 1.81, 2.59], ["Ta", -2.52, -2.35, 0.5], ["Ta", -2.48, 2.45, 0.07], ["O", 2.91, -1.49, 1.28]], "+1": [["Ta", -2.05, 1.44, -0.1], ["Ta", 2.06, 1.44, 0.12], ["O", 1.14, -2.12, 1.34], ["O", -1.16, -2.17, -1.3], ["O", 0.67, -0.42, -2.79], ["O", -0.67, -0.4, 2.81], ["O", -2.86, -0.21, 0.67], ["O", 2.87, -0.22, -0.66], ["O", -2.18, 0.44, -2.07], ["O", 2.19, 0.43, 2.09], ["O", 1.09, 2.75, 1.2], ["O", -1.09, 2.76, -1.17], ["Ta", -1.13, -1.1, -2.81], ["O", 1.8, 2.25, -1.49], ["O", -1.77, 2.26, 1.5], ["Ta", 1.12, -1.05, 2.88]], "0, not settled": [["Ta", -1.98, 1.5, -0.1], ["Ta", 2.02, 1.52, 0.09], ["O", 1.15, -2.09, 1.33], ["O", -1.17, -2.1, -1.33], ["O", -0.68, -0.35, 2.78], ["O", 0.65, -0.35, -2.8], ["O", 2.85, -0.15, -0.69], ["O", -2.9, -0.19, 0.68], ["O", 2.17, 0.5, 2.06], ["O", -2.17, 0.5, -2.08], ["Ta", 1.12, -1.0, 2.84], ["Ta", -1.14, -1.02, -2.83], ["O", 1.09, 2.83, 1.18], ["O", -1.75, 2.31, 1.52], ["O", 1.76, 2.32, -1.52], ["O", 1.72, -2.45, -1.44]]}}}, "notes": {"on all the methods": ["Charges from +7 to −1 were calculated, in a supercell of 70 atoms whose images lie 9.7 Å apart. There, at one mean-value k-point, away from Γ, VASP relaxed 198 defect structures with PBEsol, and then, with r²SCAN, the best at each charge that the defect held. A relaxation stops, often at its first step in the second functional, once it is predicted to gain under 4 meV more in the first or 8 meV in the second (16 after its first step), and that gain is counted. One that runs out of steps may have up to 50 meV left. The size correction (after Kumagai and Oba) uses a static permittivity of 20 to 47 by axis. Of the structures in PBEsol, 24 began from random distortions on the reported site, at charges of +7, +3, +2 and +1, and seven of these came to no usable end. Where PBEsol left other forms near the best there, the lowest few were relaxed in r²SCAN too. Last, ten in PBEsol began from the best structure of a nearby charge. That stage found no clearly lower state that is counted. Each of three sites of O had its own search through the charges. The numbers here are for the site O1, on which the defect costs least in r²SCAN, to within 0.05 eV, at a charge of 0.", "The levels on the other sites are only for information, and are from r²SCAN's energies in the first supercell, counted from HSE06's valence-band top. On O2 it costs 0.42 eV more in mid-gap, and has (+7/+5) at 0.88 eV; (+5/+3) at 1.12 eV; (+3/+1) at 1.46 eV; (+1/0) at 4.09 eV. On O3 it costs 1.35 eV more in mid-gap, and has (+5/+1) at 1.31 eV; (+1/0) shallow, about 0.028 eV from the conduction-band bottom by a hydrogen-like model.", "No charge more positive than +7 was calculated, though it may reach one, so a level may be missing, and the formation energy too high.", "At a charge of +7 it has moved so far that it is really an interstitial beside a vacancy.", "Only the nearest neighbours are listed, so longer bonds may be left out.", "An element's sites are numbered in the order in which the structure lists them.", "Every value leaves out spin–orbit coupling, which in r²SCAN narrows the host's gap by 0.03 eV (1%).", "The host was relaxed with its symmetry kept. On a coarser k-mesh that both codes took, VASP's gap with the supercell's PAW files differs from our DFT code's in HSE06 by −0.093 eV (−2.0%), and in DD-RSH-CAM by −0.162 eV (−2.9%). The conduction-band bottom is set by our DFT code's gap, so depths below it from VASP's cells would change by as much against VASP's own.", "DD-RSH-CAM's share of exact exchange comes from the electronic permittivity in r²SCAN, and wasn't made self-consistent. Fitted to the screening in the random-phase approximation on r²SCAN's bands, its inverse range is 1.43 Å⁻¹.", "The search can still miss a lower structure. In 91 settled defects of a random sample, twelve further random starting structures at each charge that they held lowered the least energy at some Fermi level by over 0.1 eV in 11, in r²SCAN's first supercell. The median of those falls was 0.4 eV (17% of the gap), and the largest 1.9 eV. Counting unstable charges too, 27 of 424 states fell by over 0.1 eV. This record's values include no such further random structures.", "To scale any error here, 0.1 eV is 2.1% of this crystal's gap in HSE06. The tests and other runs of ours that the methods' notes cite mostly used earlier builds of the programs."], "on r²SCAN": ["Aligned by the mean electrostatic potential, HSE06's valence-band top lies 0.72 eV below r²SCAN's, and its conduction-band bottom 0.39 eV above r²SCAN's, whose gap is 3.63 eV with the supercell's settings. Unless it is said below, a deep level stays put while those edges move, so its depth changes by that edge's shift.", "With r²SCAN, VASP also relaxed the states that are stable or nearly so in a larger supercell, of 168 atoms whose images lie 12.8 Å apart, and corrected them likewise. That changed their energies by +0.72 eV at +7, +0.50 eV at +5, +0.30 eV at +4, +0.18 eV at +3, −0.03 eV at +2, −0.03 eV at +1 and −0.04 eV at 0 with the electron trapped. One more state was run in that cell, but at a charge of +6, not every run there finished and came to rest, so its energy is less sure. The results include those changes, while the structures and the relaxation that follows a capture are the first cell's. Any other charge takes the change of the nearest one that was repeated without a trapped carrier. Counting from the valence-band top, the first cell alone gave (+7/+1) at 1.14 eV; (+1/0) at 4.37 eV. Not all of that is settled. A still larger cell might move (+7/+1) by up to as much again, either way.", "The level (+7/+1) takes more than one electron at once (negative U), and there the charge +6 lies 0.65 eV higher, +5 lies 0.74 eV higher, +4 lies 1.50 eV higher, +3 lies 0.20 eV higher and +2 lies 0.17 eV higher. It isn't known whether the defect can turn negative.", "At a charge of +1, it has 2 Ta at 2.51 Å and 8 O at 2.76 to 3.06 Å, where O had 2 Ta at 1.91 Å and 6 O at 2.94 to 2.99 Å, and lies 0.6 Å off the site. At a charge of 0 the defect has the localised electron. 48% of its orbital is on one Ta, with 10% on another Ta nearby. The first Ta's 5 bonds to O, of 1.82 to 2.22 Å, lengthen by between 0.01 and 0.08 Å, and its bond to Br, of 2.51 Å, shortens by 0.01 Å.", "At a charge of +3 it or the atoms near it can rearrange, but the best such structure that was found misses being stable by 0.20 eV where it comes nearest: it has 1 O at 1.85 Å, where O had 2 Ta at 1.91 Å (of which 2 Ta are now 2.67 to 2.75 Å away), and lies 0.8 Å off the site.", "At a charge of +2 the defect can capture an electron from the conduction-band bottom, which frees 3.90 eV. The atoms then move, by 2.2 amu^½ Å in mass-weighted distance, and give 0.83 eV to phonons, so the emission peaks at 3.07 eV. Of that relaxation, 0.29 eV is the correction for the cell's size, mostly for the ions' polarisation beyond it. The motion and its forces are only those within the cell. By the forces that set off that motion, the phonons' mean energy is 54 meV, and so the Huang–Rhys factor is 15. That makes the band 0.50 eV wide at half its height in the cold, and 0.56 eV at 300 K. The two states' parabolas cross 2.8 eV up, which is the classical barrier to capture without light. Any error in HSE06's gap passes into these energies. This capture is at the level (+2/+1), 0.84 eV above the valence-band top and 3.90 eV below the conduction-band bottom. That isn't among the levels above, since the state at a charge of +2 misses being stable by 0.17 eV where it comes nearest. In that state, with one unpaired electron and 66% of the atoms' spin on one Br and one O, it has 2 Ta at 2.61 Å and 8 O at 2.65 to 3.08 Å, where O had 2 Ta at 1.91 Å and 5 O at 2.94 to 2.99 Å, and lies 0.7 Å off the site. Stiff modes rule the phonons' mean energy, so the Huang–Rhys factor is a lower bound. In our tests of an earlier version of this method in GaN, emission peaks were 0.15 to 0.9 eV too low, or 4 to 26% of its gap.", "At a charge of +7 the correction for the cell's size is 3.2 eV. It takes the charge as a point, and hasn't been tested here at so high a charge, so what rests on that state is less sure than usual. At a charge of −1 the extra electrons spread widely from each of the search's usual starting structures that settled in PBEsol, whose conduction band lies too low. So three distorted starting structures were relaxed again at a k-point where that band lies 0.08 eV higher. None gave a settled structure with those electrons localised in the gap. A DX centre isn't ruled out.", "At a charge of 0 the electron is loosely trapped. In our tests such ones came out up to 1.1 eV deeper than in HSE06, so that charge's energy and levels aren't settled.", "These numbers aren't settled, and are only for information. With the Fermi level at the valence-band top, the formation energy came out at 2.52 eV at a charge of 0. A localised carrier's energy is from an orbital of the distorted cell without it, and moves with its band edge from r²SCAN to HSE06. Counted from the valence-band top, the runs put the level (+1/0) at 4.36 eV.", "With the Fermi level at the valence-band top, the formation energy is −3.39 eV at a charge of +4. By these runs that charge is never stable.", "Br₂ and O₂ are taken as no richer than at 1000 K and 1 bar, and all else is at 0 K. With the Fermi level less than 1.84 eV above the valence-band top its energy is below zero, so it would form until it had pushed the Fermi level back.", "The size correction reaches 3.2 eV in the first supercell, so the energy at a charge of +7, +6 and +5 is less sure. In such a compound of Ta, HSE06's gap may be too wide as well as too narrow, and the levels' depths err with it. The edges' error also passes into the formation energies of charged states, and of those with a shallow or localised carrier.", "The chemical potentials rest on energies at 0 K in r²SCAN, by our DFT code, of the elements, the host and any competing phases, each relaxed within its symmetry and searched for lower magnetic states in small cells. Those phases were picked from lists of known and predicted crystals by earlier calculations and learned potentials' estimates, so one may have been missed. Unmeasured cells that seem to be only the host with a little of the guest weren't counted.", "The formation energy depends only on the difference between the two chemical potentials, and other pairs may give the same.", "The potentials depend on a compound of which our lists have no measured structure. If it isn't really so stable, the defect would usually cost less."], "on HSE06": ["Our DFT code then relaxed the perfect cell and eight of the defect's structures in HSE06, on the same lattice. The perfect cell's atoms moved by up to 0.04 Å, which gained 0.10 eV, and the defect's structures were given the same moves beforehand. The valence-band top and the gap of 4.75 eV are HSE06's by our DFT code for the crystal's own cell, whose atoms were relaxed likewise, but on a k-mesh and with its symmetry kept. That widened the gap by 0.01 eV.", "At each structure's end our DFT code searched for a lower electronic state, with the net spin free. The atoms were held in that search, so it can miss a state that is lower only once they have moved. For the states that count it found none more than 0.03 eV lower.", "With r²SCAN, VASP also relaxed the states that are stable or nearly so in a larger supercell, of 168 atoms whose images lie 12.8 Å apart, and corrected them likewise. That changed their energies by +0.72 eV at +7, +0.50 eV at +5, +0.30 eV at +4, +0.18 eV at +3, −0.03 eV at +2, −0.03 eV at +1 and −0.04 eV at 0. One more state was run in that cell, but at a charge of +6, not every run there finished and came to rest, so its energy is less sure. HSE06 wasn't run in that cell, and its energies at those charges are given the same changes. A still larger cell might move a level by up to as much again, either way. Any other charge takes the change of the nearest one that was repeated without a trapped carrier. Where its own electron is spread and not trapped, that state takes the change of the one without it.", "As the Fermi level rises through the gap, the defect's charge goes from +7 to +1, then 0. (+7/+1) lies 1.12 eV above the valence-band top and 3.63 eV below the conduction-band bottom. It takes more than one electron at once (negative U), and there the charge +6 lies 0.84 eV higher, +5 lies 0.74 eV higher, +4 lies 1.61 eV higher, +3 lies 0.17 eV higher and +2 lies 0.36 eV higher. (+1/0) lies 4.54 eV above the valence-band top and 0.21 eV below the conduction-band bottom. No negative state was found to be stable in the gap (but no starting structure put a second electron into the first one's distortion).", "Counting from the valence-band top, the study from r²SCAN's energies, in HSE06's gap of 4.74 eV on r²SCAN's structure, has (+7/+1) at 1.01 eV; (+1/0) at 4.36 eV. That study's energy at a charge of 0 isn't plain r²SCAN's, whose self-interaction tends to spread a carrier. The trapped electron's energy is taken from its orbital, as calculated in the same structure without that carrier. Not all of that study's levels are settled.", "At a charge of +1, it has 2 Ta at 2.53 Å and 8 O at 2.76 to 3.06 Å, where O had 2 Ta at 1.90 Å and 6 O at 2.94 to 3.00 Å, and lies 0.6 Å off the site. At a charge of 0, with one unpaired electron and 52% of the atoms' spin on one Ta, it has 2 Ta at 2.49 to 2.52 Å and 7 O at 2.74 to 3.03 Å, where O had 2 Ta at 1.90 Å and 5 O at 2.95 to 3.00 Å, and lies 0.7 Å off the site.", "At a charge of +3 it can rearrange, but the best such structure that was found misses being stable by 0.17 eV where it comes nearest: it has 1 O at 1.80 Å, where O had 2 Ta at 1.90 Å (of which 2 Ta are now 2.68 to 2.78 Å away), and lies 0.9 Å off the site.", "The defect's own relaxation in HSE06 gained 0.32 eV at +7, 0.23 eV at +6, 0.15 eV at +5, 0.14 eV at +4, 0.07 eV at +3, 0.07 eV at +2, 0.02 eV at +1 and 0.02 eV at 0. With self-interaction taken out, the study in r²SCAN traps an electron 0.38 eV from the conduction-band bottom, at a charge of 0. Methods can differ by half an eV or more on such a carrier, even on one structure.", "The following capture's numbers are only for information, and aren't settled, since one of its two states isn't counted as stable. At a charge of +2 the defect can capture an electron from the conduction-band bottom, which frees 3.99 eV. The atoms then move, by 3.0 amu^½ Å in mass-weighted distance, and give 1.17 eV to phonons, so the emission peaks at 2.81 eV. Of that relaxation, 0.31 eV is the correction for the cell's size, mostly for the ions' polarisation beyond it. The motion and its forces are only those within the cell. By the forces that set off that motion, the phonons' mean energy is 53 meV, and so the Huang–Rhys factor is 22. That makes the band 0.59 eV wide at half its height in the cold, and 0.67 eV at 300 K. The two states' parabolas cross 1.7 eV up, which is the classical barrier to capture without light. Any error in HSE06's gap passes into these energies. This capture is at the level (+2/+1), 0.76 eV above the valence-band top and 3.99 eV below the conduction-band bottom. That isn't among the levels above, since the state at a charge of +2 misses being stable by 0.36 eV where it comes nearest. In that state, with one unpaired electron and 82% of the atoms' spin on one Br and one O, it has 7 O at 2.50 to 3.00 Å and 2 Ta at 2.62 Å, where O had 2 Ta at 1.90 Å and 4 O at 2.94 to 3.00 Å, and lies 0.7 Å off the site.", "At a charge of +7 the correction for the cell's size is 1.7 eV. It takes the charge as a point, and hasn't been tested here at so high a charge, so what rests on that state is less sure than usual. At a charge of −1 the extra electrons spread widely from each of the search's usual starting structures that settled in PBEsol, whose conduction band lies too low. So three distorted starting structures were relaxed again at a k-point where that band lies 0.08 eV higher. None gave a settled structure with those electrons localised in the gap. A DX centre isn't ruled out.", "In such a compound of Ta, HSE06's gap may be too wide as well as too narrow, and the levels' depths err with it."], "on DD-RSH-CAM": ["Our DFT code then relaxed the perfect cell and eight of the defect's structures in DD-RSH-CAM, on the same lattice. The perfect cell's atoms moved by up to 0.07 Å, which gained 0.39 eV, and the defect's structures were given the same moves beforehand. The valence-band top and the gap of 5.64 eV are DD-RSH-CAM's by our DFT code for the crystal's own cell, whose atoms were relaxed likewise, but on a k-mesh and with its symmetry kept. That widened the gap by 0.02 eV. DD-RSH-CAM's share of exact exchange falls from 100% at short range to 19% at long range, which is the inverse of the crystal's electronic permittivity, and is half way between at 0.3 Å. Where a band edge is made of d levels whose shell isn't full, DD-RSH-CAM's gap can be far too wide: by 1 to 3 eV in the monoxides from MnO to NiO (Liu et al., 2020, J. Phys.: Condens. Matter 32, 015502). In our tests it is 0.7 eV too wide in TiO₂, whose shell is empty, and in LiCoO₂, whose cobalt has no moment, it is 6.5 eV where HSE06 gives 4.2.", "At each structure's end our DFT code searched for a lower electronic state, with the net spin free. The atoms were held in that search, so it can miss a state that is lower only once they have moved. For the states that count it found none more than 0.03 eV lower.", "With r²SCAN, VASP also relaxed the states that are stable or nearly so in a larger supercell, of 168 atoms whose images lie 12.8 Å apart, and corrected them likewise. That changed their energies by +0.72 eV at +7, +0.50 eV at +5, +0.30 eV at +4, +0.18 eV at +3, −0.03 eV at +2, −0.03 eV at +1 and −0.04 eV at 0. One more state was run in that cell, but at a charge of +6, not every run there finished and came to rest, so its energy is less sure. DD-RSH-CAM wasn't run in that cell, and its energies at those charges are given the same changes. A still larger cell might move a level by up to as much again, either way. Any other charge takes the change of the nearest one that was repeated without a trapped carrier. Where its own electron is spread and not trapped, that state takes the change of the one without it.", "As the Fermi level rises through the gap, the defect's charge goes from +7 to +1, then 0. (+7/+1) lies 1.75 eV above the valence-band top and 3.89 eV below the conduction-band bottom. It takes more than one electron at once (negative U), and there the charge +6 lies 0.93 eV higher, +5 lies 0.85 eV higher, +4 lies 1.64 eV higher, +3 lies 0.24 eV higher and +2 lies 0.32 eV higher. (+1/0) lies 5.13 eV above the valence-band top and 0.51 eV below the conduction-band bottom. No negative state was found to be stable in the gap (but no starting structure put a second electron into the first one's distortion).", "Counting from the valence-band top, the study from r²SCAN's energies, in HSE06's gap of 4.7 eV, has (+7/+1) at 1.01 eV; (+1/0) at 4.36 eV. That puts (+7/+1) 3.73 eV and (+1/0) 0.38 eV below HSE06's conduction-band bottom. That study's energy at a charge of 0 isn't plain r²SCAN's, whose self-interaction tends to spread a carrier. The trapped electron's energy is taken from its orbital, as calculated in the same structure without that carrier. Not all of that study's levels are settled.", "At a charge of +1, it has 2 Ta at 2.53 Å and 8 O at 2.78 to 3.06 Å, where O had 2 Ta at 1.90 Å and 6 O at 2.94 to 3.01 Å, and lies 0.6 Å off the site. At a charge of 0, with one unpaired electron and 61% of the atoms' spin on one Ta, it has 2 Ta at 2.49 to 2.52 Å and 7 O at 2.76 to 3.03 Å, where O had 2 Ta at 1.90 Å and 5 O at 2.94 to 3.01 Å, and lies 0.7 Å off the site. At a charge of +7, it has 3 O at 1.69 Å, where O had 2 Ta at 1.90 Å (of which 2 Ta are now 3.24 to 3.52 Å away), and lies 2.2 Å off the site, and one O atom has moved 2.6 Å towards the defect's site.", "At a charge of +3 it can rearrange, but the best such structure that was found misses being stable by 0.24 eV where it comes nearest: it has 1 O at 1.78 Å, where O had 2 Ta at 1.90 Å (of which 2 Ta are now 2.68 to 2.78 Å away), and lies 0.9 Å off the site.", "The defect's own relaxation in DD-RSH-CAM gained 0.77 eV at +7, 0.56 eV at +6, 0.33 eV at +5, 0.38 eV at +4, 0.16 eV at +3, 0.23 eV at +2, 0.06 eV at +1 and 0.06 eV at 0. With self-interaction taken out, the study in r²SCAN traps an electron 0.38 eV from the conduction-band bottom, at a charge of 0. Methods can differ by half an eV or more on such a carrier, even on one structure.", "The following capture's numbers are only for information, and aren't settled, since one of its two states isn't counted as stable. At a charge of +2 the defect can capture an electron from the conduction-band bottom, which frees 4.21 eV. The atoms then move, by 4.1 amu^½ Å in mass-weighted distance, and give 1.49 eV to phonons, so the emission peaks at 2.72 eV. Of that relaxation, 0.28 eV is the correction for the cell's size, mostly for the ions' polarisation beyond it. The motion and its forces are only those within the cell. By the forces that set off that motion, the phonons' mean energy is 48 meV, and so the Huang–Rhys factor is 31. That makes the band 0.63 eV wide at half its height in the cold, and 0.74 eV at 300 K. The two states' parabolas cross 1.2 eV up, which is the classical barrier to capture without light. Any error in DD-RSH-CAM's gap passes into these energies. This capture is at the level (+2/+1), 1.43 eV above the valence-band top and 4.21 eV below the conduction-band bottom. That isn't among the levels above, since the state at a charge of +2 misses being stable by 0.32 eV where it comes nearest. In that state, with one unpaired electron and 88% of the atoms' spin on one O and one Br, it has 6 O at 2.49 to 3.04 Å and 2 Ta at 2.61 Å, where O had 2 Ta at 1.90 Å and 3 O at 2.94 to 3.01 Å, and lies 0.7 Å off the site.", "At a charge of +7 the correction for the cell's size is 1.6 eV. It takes the charge as a point, and hasn't been tested here at so high a charge, so what rests on that state is less sure than usual. At a charge of −1 the extra electrons spread widely from each of the search's usual starting structures that settled in PBEsol, whose conduction band lies too low. So three distorted starting structures were relaxed again at a k-point where that band lies 0.08 eV higher. None gave a settled structure with those electrons localised in the gap. A DX centre isn't ruled out."]}, "run_times": ["HSE06 single point, with a search for lower states, in our DFT code, 2 runs (70 atoms): 131 to 444 s each on 8 vCPUs (AMD EPYC).", "HSE06 relaxation, with a search for lower states, in our DFT code (70 atoms): 16 s on one H200.", "HSE06 band edges of the host in our DFT code (14 atoms): 24 s on 16 vCPUs (AMD EPYC).", "HSE06 relaxation of the host's own cell in our DFT code (14 atoms): 191 s on 8 vCPUs (Intel Xeon).", "HSE06 band edges of the host in our DFT code (14 atoms): 157 s on 8 vCPUs (Intel Xeon).", "HSE06 relaxation, with a search for lower states, in our DFT code, 8 runs (70 atoms): 513 to 2,983 s each on 8 vCPUs (AMD EPYC, Intel Xeon).", "DD-RSH-CAM single point, with a search for lower states, in our DFT code, 2 runs (70 atoms): 206 to 620 s each on 8 vCPUs (AMD EPYC).", "DD-RSH-CAM relaxation, with a search for lower states, in our DFT code, 9 runs (70 atoms): 625 to 5,890 s each on 8 vCPUs (AMD EPYC, Intel Xeon).", "DD-RSH-CAM band edges of the host in our DFT code (14 atoms): 86 s on 16 vCPUs (AMD EPYC).", "DD-RSH-CAM relaxation of the host's own cell in our DFT code (14 atoms): 487 s on 8 vCPUs (Intel Xeon).", "DD-RSH-CAM band edges of the host in our DFT code (14 atoms): 159 s on 8 vCPUs (AMD EPYC).", "HSE06 single point of a reference in our DFT code, 2 runs (2 to 4 atoms): 10 to 15 s each on 8 vCPUs (AMD EPYC).", "r²SCAN single point, with a search for lower states, in our DFT code, 4 runs (70 atoms): 41 to 222 s each on 8 vCPUs (AMD EPYC, Intel Xeon).", "r²SCAN single point of a reference in our DFT code, 2 runs (2 to 4 atoms): 4 to 9 s each on 8 vCPUs (AMD EPYC, Intel Xeon)."]}